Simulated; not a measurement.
{"formula": "Mg2RuB6", "space_group": "Pbam", "property": "Mössbauer parameters", "of": {"nucleus": "99Ru"}, "method": {"name": "r²SCAN", "program": "dft", "known_error": "In our tests its isomer shifts missed 11 measured ones by 0.06 mm/s on average, of a range of 1.9."}, "notes": ["The parameters are for atoms at rest. Velocities are for the γ ray of 89.4 keV. The coupling is eQVzz, for the excited level's tabulated quadrupole moment Q of +231 mb (Stone, IAEA, INDC(NDS)-0833, 2021).", "The isomer shift is against Ru metal, from the density at the nucleus by a straight line that is fitted to the measured shifts of 11 sites. Four of those are complex ions, which we calculated in salts of our own choice. We haven't compared this nucleus's calculated couplings with measured ones."], "values": {"sites": {"Ru": {"isomer_shift_mm_per_s": -0.19, "quadrupole_coupling_mm_per_s": 0.4, "Vzz_1e21_V_per_m2": 5.21, "asymmetry": 0.58, "Vzz_axis": "at 88° to its shortest bond (to B)"}}}, "structure": {"cell": {"a": 8.861, "b": 11, "c": 3.447}, "sites": [["Mg", "4g", 0.055, 0.1301, 0], ["Mg", "4g", 0.1698, 0.4135, 0], ["Ru", "4g", 0.1436, 0.68, 0], ["B", "4h", 0.019, 0.2886, 0.5], ["B", "4h", 0.0555, 0.564, 0.5], ["B", "4h", 0.0928, 0.9747, 0.5], ["B", "4h", 0.1329, 0.8196, 0.5], ["B", "4h", 0.2017, 0.2395, 0.5], ["B", "4h", 0.2435, 0.0792, 0.5]], "relaxed_in": "r²SCAN", "starting_structure": "a calculated one from the Open Quantum Materials Database"}, "ground_state": {"method": "r²SCAN", "program": "dft", "energy_above_hull_meV_per_atom": 0, "magnetic_order": "none"}, "notes_on_the_results": {"notes": ["By Löwdin's projections, Ru's d orbitals hold 7.19 electrons, and dxy + dx²−y² − (dxz + dyz)/2 − dz² is −0.03, with z along the axis of Vzz. These counts move charge from anions to cations, so they compare only between sites with like neighbours, and to about 0.03 electron. A positive imbalance makes Vzz more positive, but uneven p orbitals, which aren't counted, often outweigh it."]}, "run_times": {"this_property": ["r²SCAN single point with electric field gradients, 2 runs (36 atoms): 15 s (162 k-points) and 19 s (320 k-points) on 16 vCPUs (Intel Xeon).", "r²SCAN single point (36 atoms, 264 k-points): 26 s on 16 vCPUs (Intel Xeon).", "Together these used 16 vCPU-minutes."]}}